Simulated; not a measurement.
{"formula": "SrCo3Pd4O12", "space_group": "Im-3", "property": "magnetic moments under pressure", "method": {"name": "r²SCAN+U (U = 2.3 eV on Co), from cells of slightly less and more volume with the shape and atoms relaxed, at 0 K", "program": "dft", "known_error": "In our tests of r²SCAN on three strongly magnetic metals, the net moment's fall with pressure was within 12% of the measured one in two of them, but three times too small in YFe₂, and in 29 crystals whose d ln m/d ln V was 1 or more, another meta-GGA found no magnetic order in half, and typically differed by a factor of two in the rest."}, "notes": ["The remaining notes are on the crystal's structure and ground state.", "r²SCAN+U can choose the wrong magnetic order, or give one to a crystal that really has none."], "caution": "Some of these results are doubtful; see the notes after them.", "structure": {"cell": {"a": 7.535}, "sites": [["Sr", "2a", 0, 0, 0], ["Co", "6b", 0, 0.5, 0.5], ["Pd", "8c", 0.25, 0.25, 0.25], ["O", "24g", 0, 0.1725, 0.3174]], "relaxed_in": "r²SCAN+U (U = 2.3 eV on Co)", "starting_structure": "a calculated one from the Open Quantum Materials Database"}, "values": {"log_moment_slope_with_log_volume": 0.53, "hydrostatic_bulk_modulus_GPa": 204}, "ground_state": {"method": "r²SCAN+U", "program": "dft", "energy_above_hull_meV_per_atom": 77, "magnetic_order": "antiferromagnetic"}, "notes_on_the_results": {"notes": ["With 2% less and more volume (steps of 0.02 in ln V), and the shape and atoms relaxed, in the same magnetic order, the pressure changes by +4.28 and −3.88 GPa, which is a bulk modulus of 204 GPa.", "The integral of the spin density's size, which is 0.39 μB per atom, changes by −1.05% when squeezed and by +1.05% when stretched, so d ln m/d ln V is 0.53.", "Its elastic constants didn't settle whether the structure is mechanically stable, and these results are for it with its symmetry kept.", "The remaining notes are on the crystal's structure and ground state.", "The crystal comes out as a metal with its U, which suits insulators: a U favours moments, and an order of charges or orbitals that would open a gap can be missed."]}, "run_times": {"this_property": ["r²SCAN+U relaxation in a fixed cell, 3 runs (40 atoms, 250 k-points, spin-polarised): from 65 s to 2.9 min (both of those: 4 steps) on 16 vCPUs, summing to 6.3 min."]}}